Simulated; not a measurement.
{"formula": "C6H10N2O2", "space_group": "P-1", "property": "spin–orbit splittings at the band edges", "method": {"name": "r²SCAN with spin–orbit coupling", "program": "dft", "known_error": "In our tests on 11 semiconductors with no atom heavier than tellurium, r²SCAN's split-off energies were typically 5% under the measured ones (in Carrier and Wei, arXiv:cond-mat/0403409), while its gaps are usually too narrow, and its spin splittings have had only one test against measurement (Sakano et al., arXiv:1205.3005)."}, "notes": ["The bands, and so the gap, were made self-consistent with spin–orbit coupling, with no atom moved.", "The crystal has an inversion, which with time reversal keeps every level twofold, so no band's spins are split.", "Coordinates of k are in the reciprocal axes of the conventional cell.", "The remaining notes are on the crystal's structure and ground state.", "In a crystal of molecules, the gap in r²SCAN+rVV10 was typically 35 to 45% narrower than by G₀W₀ in our tests."], "caution": "The crystal's structure or ground state is in some doubt; see the notes after the results.", "structure": {"cell": {"a": 6.287, "b": 6.438, "c": 8.113, "alpha": 80.55, "beta": 78.62, "gamma": 89.25}, "sites": [["C", "2i", 0.0195, 0.2358, 0.2026], ["C", "2i", 0.0594, 0.1246, 0.6633], ["C", "2i", 0.1572, 0.9361, 0.7554], ["C", "2i", 0.2298, 0.1158, 0.2158], ["C", "2i", 0.3031, 0.751, 0.3577], ["C", "2i", 0.3929, 0.6557, 0.1983], ["H", "2i", 0.0073, 0.6573, 0.7043], ["H", "2i", 0.0275, 0.329, 0.0769], ["H", "2i", 0.2148, 0.6234, 0.4509], ["H", "2i", 0.1969, 0.9806, 0.8707], ["H", "2i", 0.3201, 0.0871, 0.0916], ["H", "2i", 0.3092, 0.8935, 0.6787], ["H", "2i", 0.3379, 0.1972, 0.2753], ["H", "2i", 0.3228, 0.4098, 0.7201], ["H", "2i", 0.3551, 0.5137, 0.9043], ["H", "2i", 0.4352, 0.8074, 0.4096], ["O", "2i", 0.1554, 0.2903, 0.5894], ["O", "2i", 0.2848, 0.6593, 0.0862], ["N", "2i", 0.1542, 0.9156, 0.3231], ["N", "2i", 0.4152, 0.436, 0.8049]], "relaxed_in": "r²SCAN+rVV10", "starting_structure": "a measured one from the Crystallography Open Database"}, "values": {"r²SCAN_gap_without_the_coupling_eV": 4.81, "r²SCAN_gap_with_the_coupling_eV": 4.81, "valence_top_at": "near k = (0.5, 0.27, 0.27)", "conduction_bottom_at": "near k = (−0.19, 0.48, 0.06)", "valence_spin_splitting_meV": 0, "valence_spin_splitting_coefficient_α_eV_Å": 0, "conduction_spin_splitting_meV": 0, "conduction_spin_splitting_coefficient_α_eV_Å": 0}, "ground_state": {"method": "r²SCAN+rVV10", "program": "dft", "energy_above_hull_meV_per_atom": 115, "magnetic_order": "none"}, "notes_on_the_results": {"notes": ["Without the coupling, neither edge is a threefold level that lies clear of the other bands, so no split-off energy is given.", "The remaining notes are on the crystal's structure and ground state.", "Its volume ends 5% smaller than in the measured structure from which it began. The calculation leaves out thermal and zero-point expansion.", "Learned potentials relaxed some other structures of this formula and put them higher, and DFT didn't calculate them, so one may still be lower."]}, "run_times": {"this_property": ["r²SCAN single point, 2 runs (40 atoms): 6 s (32 k-points) and 11 s (120 k-points) on 16 vCPUs (AMD EPYC).", "r²SCAN single point with band energies, 3 runs (40 atoms, 32 k-points): from 9 s (bands at 52 k-points) to 14 s (bands at 146 k-points) on 16 vCPUs (AMD EPYC), summing to 32 s.", "r²SCAN+SOC single point with band energies (40 atoms, 32 k-points, with a search for the band edges over many further k-points): 16 s on 16 vCPUs (AMD EPYC).", "Together these used 17 vCPU-minutes."]}}